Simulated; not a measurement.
{"formula": "VB2", "space_group": "P6/mmm", "property": "the elastic constants, and the bulk, shear and Young's moduli, in a hybrid", "method": {"name": "small strains in a hybrid, starting from the crystal as relaxed in B3LYP", "program": "dft", "run_in": "B3LYP", "as_run": ["The DFT code strained the relaxed crystal in B3LYP. Its stresses are corrected for a coarse k-mesh by runs of r²SCAN. r²SCAN has next to no gap there, so that correction is rough. With unscreened exchange a metal's shear constants may be further off."], "in_general": "The crystal is strained slightly along each independent direction, in the hybrid that relaxed it and its own magnetic order. Each cell's atoms are relaxed on a coarse k-mesh, and r²SCAN's change of stress on a fine one corrects for that, except in a magnetic or correlated insulator, or where a strain nearly closes r²SCAN's gap. The moduli are Hill's means at 0 K. The DFT code relaxes the crystal and each strained cell's atoms, and gives the stresses. Our own scripts combine them and fit the constants."}, "caution": "Some of these results are doubtful; see the notes after them.", "structure": {"cell": {"a": 2.985, "c": 3.036}, "sites": [["V", "1a", 0, 0, 0], ["B", "2d", "1/3", "2/3", 0.5]], "relaxed_in": "B3LYP", "starting_structure": "a measured one from the Crystallography Open Database"}, "values": {"bulk_modulus_in_GPa": 292, "shear_modulus_in_GPa": 249, "Young's_modulus_in_GPa": 581}, "notes_on_the_results": {"notes": ["The DFT code strained the relaxed crystal in B3LYP. Its stresses are corrected for a coarse k-mesh by runs of r²SCAN. r²SCAN has next to no gap there, so that correction is rough. With unscreened exchange a metal's shear constants may be further off.", "Elastic constants in GPa (atoms relaxed under strains of about 2%, x along a and y in the plane of a and b): C₁₁ = 714, C₁₂ = 128, C₁₃ = 110, C₃₃ = 534, C₄₄ = 214.", "A polycrystal, by Hill's mean: bulk modulus 292 GPa, shear modulus 249 GPa, Young's modulus 581 GPa, Poisson's ratio 0.17.", "With 1,584 k-points on the coarse mesh in place of 1,210, the bulk and shear moduli are 292 and 248 GPa, and single strains' stiffnesses move by up to 2%.", "Held at the hybrid's lattice and not its own, and with its atoms relaxed, r²SCAN gives a bulk modulus of 288 GPa and a shear modulus of 250 GPa."], "on_the_method": {"caveats": ["With 1,584 k-points on the coarse mesh in place of 1,210, the bulk and shear moduli are 292 and 248 GPa, and single strains' stiffnesses move by up to 2%."]}}, "run_times": {"this_calculation": ["r²SCAN relaxation in a fixed cell for the elastic constants, 5 runs (3 atoms, 15,000 k-points): from 5 s (1 step) to 52 s (3 steps) on 16 vCPUs (Intel Xeon), summing to 99 s.", "B3LYP relaxation in a fixed cell for the elastic constants, 4 runs (3 atoms, 1,210 k-points): from 15 s (1 step) to 6.7 min (3 steps) on 16 vCPUs, summing to 9.2 min.", "r²SCAN single point for the elastic constants, 10 runs (3 atoms): from 1 s (1,584 k-points) to 9 s (15,000 k-points) on 4 vCPUs (Intel Xeon), summing to 39 s.", "r²SCAN single point for the elastic constants, 2 runs (3 atoms, 15,000 k-points): 6 to 12 s each on 16 vCPUs.", "B3LYP single point for the elastic constants, 4 runs (3 atoms, 1,584 k-points): 30 s to 3.4 min each on 16 vCPUs, summing to 7.0 min.", "Together these used 4.9 vCPU-hours."]}}